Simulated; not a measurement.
{"formula": "YRhIrGe2", "space_group": "P4/nmm", "property": "Bader charges", "method": {"name": "r²SCAN, with Bader's analysis of the density", "program": "our DFT code", "known_error": "In our tests on over 100 crystals, our DFT code's and VASP's mean charges of an element differed by 0.01 e in the median, and by about 0.3 e at most, in perchlorates, where our DFT code's match a calculation with all the electrons."}, "notes": ["Sites are numbered by element in the order of the structure's list, and are given only where an element's atoms differ by 0.05 e or more.", "A Bader charge is not an oxidation state: in a salt it's usually smaller, and in an alloy it also counts how the atoms share the space.", "Our own script averages the atoms' charges, and gives any maximum of the density on a bond between two like atoms of a non-metal or metalloid to those atoms.", "Electrons between the atoms, as in an electride, count as an atom's unless the density has a maximum there.", "The values leave out spin–orbit coupling."], "values": {"mean_charges_e": {"Y": 1.81, "Rh": -1.15, "Ir": -0.94, "Ge": 0.14}, "charges_of_unlike_sites_e": {"Ge1": 0.07, "Ge2": 0.2}, "mean_basin_volumes_Å3": {"Y": 15.2, "Rh": 20.7, "Ir": 21.1, "Ge": 15.4}}, "structure": {"origin_choice": 2, "cell": {"a": 4.186, "c": 10.022}, "sites": [["Y", "2c", 0.25, 0.25, 0.2529], ["Rh", "2c", 0.25, 0.25, 0.6273], ["Ir", "2a", 0.75, 0.25, 0], ["Ge", "2b", 0.75, 0.25, 0.5], ["Ge", "2c", 0.25, 0.25, 0.8664]], "relaxed_in": "r²SCAN", "starting_structure": "a calculated one from the Open Quantum Materials Database"}, "ground_state": {"method": "r²SCAN", "program": "our DFT code", "energy_above_hull_meV_per_atom": 37, "magnetic_order": "none"}, "run_times": {"this_property": ["Our DFT code, r²SCAN single point with Bader charges (10 atoms, 486 k-points): 42 s on 4 vCPUs (Intel Xeon)."]}}